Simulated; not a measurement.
{"property": "migration barrier, by several methods", "host": "Si2N2O", "host_structure": "orthorhombic", "defect": "interstitial Cu", "charge": 0, "unpaired_electrons": 1, "definition": "The highest point of the lowest path that was found on which the guest can travel without end in at least one direction, counted from the defect's lowest form (a form is a relaxed local minimum), at a fixed charge and spin. As for diffusion in equilibrium, the path needn't pass through that form, though a guest that starts there has to get out of it first. The guest may take a host atom's site while that atom stays beside it (within 3.3 Å for the lowest form, unless the path has a lower one, and about 4.7 Å on the way, or 0.3 Å more in the larger cell). It leaves out the energy to form the defect, and any trapping at others. That path is r²SCAN's, for travel along [0 0 1]. A rough first look in r²SCAN tried the charges +2, +1 and 0. This one was taken as the lowest of those over part of the gap. It needn't be the stable one at a given Fermi level.", "in_every_method": "The structures are r²SCAN's, in fixed supercells on the host's r²SCAN lattice, and the other methods' values are at those. A method shares the doubts of those that it builds on. There is no zero-point, thermal or spin–orbit term, and the two functionals have no added dispersion term. The number of unpaired electrons is held.", "check_against_measurements": "The only measured barriers of interstitials in oxides were of H, Li and He in TiO₂, SnO₂ and In₂O₃. The methods agreed far better with each other than with those. The search can miss a lower form or path, which no later method would mend, and a measured barrier can include trapping or be along a harder direction.", "methods": [{"method": "r²SCAN", "program": "dft", "how": "Plane-wave PAW DFT, on the host's r²SCAN lattice, with the supercell fixed and all atoms free. Forms were relaxed from many starts and joined by climbing-image elastic bands, in r²SCAN at 420 eV, in 80 sites with one mean-value k-point. The search then went on from its low forms and hops in 240 sites with the Γ point. In all it took 109 relaxations and 56 bands in r²SCAN. r²SCAN's barrier is from single points on the deciding structures, at 520 eV with one mean-value k-point. Those runs were made earlier, and aren't among the times below.", "known_error": "It missed 5 measured barriers in oxides by 0.42 eV on average (at worst 1.16 too low).", "barrier_eV": 0.28}, {"method": "HSE06", "program": "dft", "how": "r²SCAN's value, plus the change from r²SCAN to HSE06 in self-consistent single points, in 80 sites at 520 eV with one mean-value k-point.", "known_error": "It missed 5 measured barriers in oxides by 0.44 eV on average (at worst 1.17 too low).", "barrier_eV": 0.27}, {"method": "RPA+ on r²SCAN's orbitals", "program": "dft", "how": "r²SCAN's value, plus the change from r²SCAN to exact exchange with random-phase correlation and a local short-range correction, evaluated once on r²SCAN's orbitals. That is for the whole cell of 80 sites at 500 eV, without the cores' correlation, at the one k-point (½, ½, 0).", "known_error": "It missed 5 measured barriers in oxides by 0.47 eV on average (at worst 1.16 too low). Another k-point moved its change by up to 0.24 eV in a test with a small gap, and by 0.03 or less in four others.", "doubts": ["Some of these results are doubtful; see the notes after them."], "barrier_eV": 0.26, "each_run_with_its_scf": ["12.4 minutes on 32 vCPUs, with 20 GiB", "11.7 minutes on 32 vCPUs, with 20 GiB"], "notes_on_the_results": {"doubts": ["The program warned of lost_moment, as given below."]}}, {"method": "RPA+ on HSE06's orbitals", "program": "dft", "how": "HSE06's value, plus the change from HSE06 to exact exchange with random-phase correlation and a local short-range correction, evaluated once on HSE06's orbitals. That is for the whole cell of 80 sites at 500 eV, without the cores' correlation, at the one k-point (½, ½, 0).", "known_error": "It missed 5 measured barriers in oxides by 0.47 eV on average (at worst 1.16 too low). Other k-points moved its change by up to 0.05 eV in five hops in Si and Ge.", "doubts": ["Some of these results are doubtful; see the notes after them."], "barrier_eV": 0.27, "each_run_with_its_scf": ["15.6 minutes on 32 vCPUs, with 30 GiB", "13.0 minutes on 32 vCPUs, with 30 GiB"], "notes_on_the_results": {"doubts": ["The program warned of lost_moment, as given below."]}}, {"method": "CCSD(T) embedded in RPA+", "program": "dft", "how": "The value in RPA+ on HSE06's orbitals, plus the change when coupled cluster with singles, doubles and perturbative triples replaces it for 51 electrons on and around 1 Cu, 2 O and 2 N, in the same cell and at the same k-point. It keeps about 8 to 11 virtual natural orbitals for each occupied one, with an MP2 correction for more. The rest of the crystal stays in RPA+.", "known_error": "It missed 5 measured barriers in oxides by 0.46 eV on average (at worst 1.13 too low). A larger region or more virtual orbitals moved it by up to 0.03 eV in five simple closed-shell hops.", "doubts": ["Some of these results are doubtful; see the notes after them."], "barrier_eV": 0.31, "each_run_with_its_scf_and_rpa": ["41.0 minutes on 60 vCPUs, with 80 GiB", "41.2 minutes on 60 vCPUs, with 74 GiB"], "notes_on_the_results": {"doubts": ["The program warned of embedding_orbital_count_uncertain and lost_moment, as given below."]}}], "warnings_in_those_runs": {"lost_moment": "An atom or the cell lost its initial magnetic moment.", "correlation_precision": "With these settings, the correlated method runs partly below double precision.", "embedding_orbital_count_uncertain": "The ccsd_t region doesn't have a well-defined number of occupied orbitals, so its energy can jump between runs."}, "structures": {"about": "r²SCAN's places in the smaller cell, in Å, of the atoms near the change, at the minimum and then at the saddle, where like atoms are paired by nearness. The saddle needn't lie beside the minimum, so the arrows needn't show a single hop, and an atom's periodic image may be nearer to the guest than the place that is shown. A star marks CCSD(T)'s region.", "unit_cell_ang": [[8.884, 0.0, 0.0], [0.0, 5.501, 0.0], [0.0, 0.0, 4.856]], "supercell_ang": [[8.884, -5.501, 0.0], [8.884, 5.501, 0.0], [0.0, -5.501, 9.712]], "atoms": ["Cu* 0.00 0.00 0.00 → 0.00 -0.35 -0.70", "O* 0.00 -2.63 -0.31 → 0.00 -2.53 -0.19", "N* 1.93 1.24 -0.74 → 1.97 1.25 -0.74", "N* -1.93 1.24 -0.74 → -1.97 1.25 -0.74", "O* 0.00 0.77 2.35 → 0.00 0.76 2.22", "O 0.00 0.81 -2.71 → 0.00 0.99 -2.91", "Si 1.57 1.10 -2.42 → 1.55 1.09 -2.43", "Si -1.58 1.10 -2.42 → -1.56 1.09 -2.43", "N 2.51 -1.54 -0.72 → 2.51 -1.54 -0.71", "N -2.51 -1.54 -0.72 → -2.52 -1.54 -0.71", "Si 2.83 -0.02 0.04 → 2.87 -0.01 0.03", "Si -2.84 -0.02 0.04 → -2.87 -0.01 0.03", "Si 1.58 -2.78 0.02 → 1.60 -2.79 0.04", "Si -1.58 -2.78 0.02 → -1.60 -2.79 0.04", "N 2.52 -0.14 1.73 → 2.49 -0.16 1.70", "N -2.53 -0.14 1.73 → -2.50 -0.16 1.70", "O 0.00 3.11 -0.23 → 0.00 3.06 -0.22", "Si 1.59 1.09 2.48 → 1.57 1.09 2.46", "Si -1.59 1.09 2.48 → -1.58 1.09 2.46", "Si 1.57 2.76 0.03 → 1.57 2.75 0.03", "Si -1.57 2.76 0.03 → -1.58 2.75 0.03"]}, "run_times": ["r²SCAN single point, in the DFT code, 2 runs (81 atoms): 10 to 13 s each on 16 vCPUs (AMD EPYC).", "HSE06 single point, in the DFT code, 2 runs (81 atoms): 57 to 63 s each on 16 vCPUs (AMD EPYC).", "RPA+ single point on r²SCAN's orbitals, in the DFT code, 2 runs (81 atoms): 705 to 749 s each on 32 vCPUs (AMD EPYC).", "RPA+ single point on HSE06's orbitals, in the DFT code, 2 runs (81 atoms): 782 to 934 s each on 32 vCPUs (AMD EPYC).", "CCSD(T) within RPA+ single point on HSE06's orbitals, in the DFT code, 2 runs (81 atoms): 2,459 to 2,473 s each on 60 vCPUs (Intel Xeon)."]}